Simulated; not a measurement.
{"formula": "TlScS2", "space_group": "P6_3/mmc", "property": "quasiparticle band gap", "method": {"name": "G₀W₀ from r²SCAN, without phonons or spin–orbit coupling, but for the values that name the coupling", "program": "dft", "known_error": "In our tests on nine simple compounds of Tl, Pb or Bi, G₀W₀ from r²SCAN was 0.3 eV too wide on average with spin–orbit coupling."}, "notes": ["For the gap with spin–orbit coupling, each band edge is moved as the coupling moves it in r²SCAN.", "The DFT code gives the quasiparticle levels, and our own scripts extrapolate them in plane waves and k-points and interpolate them onto a denser mesh of k-points."], "values": {"band_gap_eV": 1.82, "gap_type": "indirect", "valence_top_at": "Γ", "conduction_bottom_at": "M", "least_direct_gap_eV": 3.14, "least_direct_gap_at": "Γ", "numerical_error_eV": 0.06, "quasiparticle_weight_at_valence_top": 0.77, "quasiparticle_weight_at_conduction_bottom": 0.8, "gap_between_the_same_states_in_r²SCAN_eV": 1.2, "gap_between_the_same_states_with_bare_exchange_eV": 6.0, "band_gap_with_spin_orbit_eV": 1.66, "conduction_bottom_with_spin_orbit_at": "K", "least_direct_gap_with_spin_orbit_eV": 3.12}, "measured": ["Measured: band gap 1.51 eV (optical)."], "structure": {"cell": {"a": 3.785, "c": 14.961}, "sites": [["Tl", "2c", "1/3", "2/3", 0.25], ["Sc", "2a", 0, 0, 0], ["S", "4f", "1/3", "2/3", 0.5945]], "relaxed_in": "r²SCAN", "starting_structure": "a calculated one from the Materials Project"}, "ground_state": {"method": "r²SCAN", "program": "dft", "energy_above_hull_meV_per_atom": 0, "band_gap_eV": 1.2, "band_gap_with_spin_orbit_eV": 0.98, "magnetic_order": "none"}, "notes_on_the_results": {"notes": ["On 96 k-points, with the screening and the empty bands cut off at 100 eV, G₀W₀'s gap is an unconverged 1.57 eV. Extrapolating the mesh, from 50 and 96 points, changes that by +0.02 eV. Extrapolating the basis, by runs with harder PAW files and cutoffs of up to 260 eV on a coarser mesh, and by a remainder that is fitted to higher cutoffs in small cells, changes it by +0.23 eV. The numerical error is about ±0.06 eV, mostly from the basis."]}, "run_times": {"this_property": ["G₀W₀@r²SCAN quasiparticle energies with their ground state, 5 runs (8 atoms): from 6 s (4 k-points, 498 bands, 105 eV screening cutoff) to 51 s (4 k-points, 1,811 bands, 260 eV screening cutoff) on 4 vCPUs, summing to 2.0 min.", "G₀W₀@r²SCAN quasiparticle energies with their ground state (8 atoms, 96 k-points, 458 bands, 100 eV screening cutoff): 23 s on 16 vCPUs (AMD EPYC).", "r²SCAN single point with band energies, 2 runs (8 atoms, 72 k-points): 7 s (bands at 22 k-points) and 7 s (bands at 1 k-point) on 4 vCPUs.", "r²SCAN+SOC single point with band energies (8 atoms, 72 k-points, with a search for the band edges over many further k-points): 6 s on 16 vCPUs (AMD EPYC).", "Together these used 17 vCPU-minutes."]}}